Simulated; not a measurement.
{"formula": "Co3NiSi8", "space_group": "Pm-3m", "property": "lattice thermal conductivity", "of": {"temperature_K": 600}, "method": {"name": "the phonons' Boltzmann equation with three-phonon, four-phonon and isotope scattering but none by electrons, and wave-like tunnelling between branches, on forces from r²SCAN", "program": "The DFT code, phono3py 4.13 and FourPhonon 1.3, with our own scripts for the force constants", "known_error": "In our test on six metals, against the lattice's part in published calculations that have the electrons' scattering, three came within 15% and three were about 2 to 4 times too high, and four carbides and nitrides that we checked for their high values were 4 to 9 times too high."}, "notes": ["The conductivity is the ordered model's. Scattering by disorder is left out, so the disordered alloy's may be several times lower, above all where it mixes unlike masses.", "The conductivity is a mean over directions, for the perfect lattice as it is at 0 K, whether or not that survives to this temperature.", "The force constants were fitted to the forces in 48 randomly displaced supercells, without the long-range forces of Born charges, which need a gap.", "In r²SCAN the crystal has no gap, or one of under 0.1 eV. Heat that electrons carry, which is most of a good metal's, is left out, and so is their scattering of phonons. In our test, InAs, InSb and black phosphorus, whose calculated gaps are under 0.1 eV, came within 13% of their measured conductivities. Cu, TiC and θ-TaN came within 15% of the lattice's part in published calculations that have that scattering, but W was 4 times as high. Al was about 2 to 3.5 times as high as published even without it. TiN, HfN, TaC and NbC, which were checked for their high values, were 4 to 9 times as high as published lattice parts.", "The strongest bonds set the cubic forces' share, which says little of a loosely held atom.", "The carriers' medians are weighted by the heat that each mode carries, and that of the free path needn't be the product of the other two. These medians follow whichever modes still carry the heat, so more scattering can raise them.", "Branches are counted from the lowest at each wavevector.", "The phonons' mesh has 729 wavevectors, and a listed mode's share of the heat is that of all its equivalent wavevectors together. The modes nearest Γ also stand for the longer waves that the mesh misses, so their shares, and those of the lowest frequencies, depend on the mesh.", "Tunnelling between branches is in the conductivity, and is left out of the shares of the heat and of the medians. Tunnelling isn't calculated again for any figure in grains, with one isotope or without four-phonon scattering.", "The grains' walls are taken to scatter every phonon.", "The heat capacity and the diffusivity too are the vibrations' alone.", "The supercells' electrons are smeared by 0.2 eV, which weakens any anomaly that comes from the Fermi surface.", "Wavevectors q are in the reciprocal axes of the conventional cell."], "structure": {"cell": {"a": 5.324}, "sites": [["Co", "3c", 0, 0.5, 0.5], ["Ni", "1a", 0, 0, 0], ["Si", "8g", 0.2521, 0.2521, 0.2521]], "relaxed_in": "r²SCAN", "starting_structure": "an ordered model of a disordered alloy, made by putting other elements into a structure from the Materials Project or the Crystallography Open Database and relaxing it with the learned potential PET-OMat"}, "values": {"conductivity_W_per_m_K": 14, "isotopically_pure_conductivity_W_per_m_K": 14, "conductivity_in_100_nm_grains_W_per_m_K": 11, "lattice_thermal_diffusivity_mm2_per_s": 4.5, "isochoric_heat_capacity_MJ_per_m3_K": 3.15, "heat_carriers": {"median_free_path_nm": 14, "median_speed_km_per_s": 4.0, "median_lifetime_ps": 3.3, "percent_of_heat_capacity_that_carries_half_the_heat": 3.1}, "frequency_below_which_heat_is_carried_cm-1": {"50%": 135, "90%": 296}, "percent_of_heat_by_frequency_cm-1": {"0 to 50": 11, "50 to 100": 25, "100 to 150": 20, "150 to 200": 19, "200 to 250": 7, "250 to 300": 8, "300 to 350": 7, "over 350": 3}, "percent_of_heat_by_branch": {"1": 16, "2": 18, "3": 25, "4": 6, "5": 4, "6": 3, "7 to 36": 29}, "modes_that_carry_the_most_heat": [{"branch": 3, "at": "q = (1/9, 1/9, 0)", "equivalent_wavevectors": 12, "frequency_cm-1": 77, "speed_km_per_s": 7.6, "lifetime_ps": 16, "percent_of_heat": 4.8}, {"branch": 3, "at": "q = (1/9, 0, 0)", "equivalent_wavevectors": 6, "frequency_cm-1": 50, "speed_km_per_s": 7.1, "lifetime_ps": 29, "percent_of_heat": 4.5}, {"branch": 1, "at": "q = (1/9, 0, 0)", "equivalent_wavevectors": 6, "frequency_cm-1": 33, "speed_km_per_s": 4.7, "lifetime_ps": 42, "percent_of_heat": 2.9}, {"branch": 2, "at": "q = (1/9, 0, 0)", "equivalent_wavevectors": 6, "frequency_cm-1": 33, "speed_km_per_s": 4.7, "lifetime_ps": 42, "percent_of_heat": 2.9}, {"branch": 2, "at": "q = (1/9, 1/9, 0)", "equivalent_wavevectors": 12, "frequency_cm-1": 47, "speed_km_per_s": 4.7, "lifetime_ps": 24, "percent_of_heat": 2.8}, {"branch": 3, "at": "q = (2/9, 1/9, 0)", "equivalent_wavevectors": 24, "frequency_cm-1": 116, "speed_km_per_s": 7.0, "lifetime_ps": 6.1, "percent_of_heat": 2.4}, {"branch": 3, "at": "q = (2/9, 1/9, 1/9)", "equivalent_wavevectors": 24, "frequency_cm-1": 131, "speed_km_per_s": 7.2, "lifetime_ps": 5.9, "percent_of_heat": 2.4}, {"branch": 3, "at": "q = (1/9, 1/9, 1/9)", "equivalent_wavevectors": 8, "frequency_cm-1": 97, "speed_km_per_s": 7.7, "lifetime_ps": 9.0, "percent_of_heat": 1.7}], "heat_capacity_weighted_anharmonic_linewidth_percent_of_frequency": 1.2, "cubic_forces_at_classical_thermal_displacements_percent_of_harmonic": 22, "four_phonon_percent_of_heat_carrying_phonons_scattering": 9, "tunnelling_percent_of_conductivity": 5}, "ground_state": {"method": "r²SCAN", "program": "dft", "energy_above_hull_meV_per_atom": 0, "magnetic_order": "none"}, "notes_on_the_results": {"notes": ["The conductivity would be 12% higher without four-phonon scattering, and 4% lower in the relaxation-time approximation.", "Our own correction for the longest sound waves, which phono3py's mesh samples poorly, gives 8% of the conductivity.", "A separate calculation of its harmonic spectrum, by frozen waves, found no imaginary mode at its own wavevectors."]}, "run_times": {"this_property": ["Drawing of randomly displaced supercells: 1 s on 4 vCPUs (AMD EPYC).", "r²SCAN single point, 52 runs: from 12 s (36 atoms, 40 k-points) to 49 s (60 atoms, 60 k-points) on 16 vCPUs (AMD EPYC), summing to 22 min.", "phono3py and FourPhonon, phonon Boltzmann transport with three-phonon scattering and randomly sampled four-phonon processes, after a fit of force constants to given forces (12 atoms, 729 three-phonon q-points): 51 s on 16 vCPUs (AMD EPYC).", "Together these used 6.1 vCPU-hours."]}}